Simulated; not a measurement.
{"material": "amorphous La₅₃Ti₃₃Si₁₄ oxide", "family": "amorphous high-κ oxides", "design": {"base": "La", "second": "Si", "second_percent": 14, "third": "Ti", "third_percent": 33, "fourth": null, "fourth_percent": 0, "nitrogen": 0}, "nominal_atomic_percent": {"La": 19.38, "O": 63.44, "Si": 5.12, "Ti": 12.07}, "method": "One cell of this glass, which learned potentials quenched from the melt and DFT then relaxed. One cell's values scatter about the glass's. Springs kept the hot anions from pairing. So fast a quench leaves more disorder than a real glass has, and the composition may really crystallise or unmix. VASP then calculated the cells in r²SCAN+rVV10 at one k-point, without spin. A cell counts as relaxed if no force is over 0.15 eV/Å. A learned potential proposes how the ions follow a strain or a field, and directions in which it slides are pinned. That can leave one cell's modulus a fifth too high. The moduli are Voigt's averages, an upper bound. Neighbours are counted within 1.32 times the cation's usual distance to its three nearest anions, and their means are over the cations. The mean bond length averages each kind of bond's median. The formation energy is from the elements' crystals and molecules, whose runs had their own cutoff and k-meshes, with no correction. The electrons' responses are plain r²SCAN's. The spectrum is of independent electrons on a finer mesh, with the empty bands raised by HSE06's shift. Tauc's line is fitted where α is 30,000 to 200,000 per cm, and no gap is given where it ends well below the cells' lowest transitions. The index is at 633 nm, from ε∞ in a finite field, with that spectrum's dispersion.", "check_against_measurements": {"summary": "Against measurements on dense films and bulk glasses of oxides and oxynitrides, this method's mean error, and its root-mean-square error in a change, were: density 1% low and 5% (45 cases); Young's modulus 18% low and 21% (29 cases); index 1% high and 3% (34 cases); dielectric constant κ 3% low and 37% (76 cases); Tauc gap 13% low and 23% (31 cases, and 1 with no value). Over amorphous materials of all sorts, they were 1% high and 2% for 50 bond lengths, and 1% high and 13% for 53 coordination numbers. No formation energy or thermal conductivity was compared.", "properties": {"density": {"bar": "met", "least_change_taken_as_resolved": "12%"}, "Young's modulus": {"bar": "missed, with an error in a change of 21% (23% among films), against a bar of 11% and 64% for predicting no change", "least_change_taken_as_resolved": "26%"}, "refractive index": {"bar": "missed, with an error in a change of 4.1% among films, against a bar of 3.5% and 19% for predicting no change", "least_change_taken_as_resolved": "7%"}, "dielectric constant κ": {"bar": "missed, with an error in a change of 37% (45% among films), against a bar of 15% and 90% for predicting no change", "least_change_taken_as_resolved": "57%"}, "Tauc gap": {"bar": "missed, with an error in a change of 23%, against a bar of 9% and 39% for predicting no change", "least_change_taken_as_resolved": "26%"}, "mean bond length": {"bar": "missed, with an error in a change of 2.7% among films, against a bar of 2% and 22% for predicting no change", "least_change_taken_as_resolved": "4%"}, "mean coordination number": {"bar": "missed, with an error in a change of 13% (15% among films), against a bar of 10% and 69% for predicting no change", "least_change_taken_as_resolved": "17%"}}}, "known_limit": "In the comparison with measurements, five of nine films with much La or Zr had a calculated κ of 1.6 to 1.8 times the measured one, though two of LaLuO₃ had a third too little. So a rise in κ that comes from adding either may not be real.", "atoms_in_the_cell": {"La": 20, "O": 64, "Si": 5, "Ti": 12}, "density_g_per_cm3": 5.08, "youngs_modulus_gpa": 80.575, "mean_coordination": 6.054, "mean_bond_length_angstrom": 2.251, "formation_energy_ev_per_atom": -3.557, "static_dielectric_constant": 18.11, "refractive_index": 2.024, "tauc_gap_ev": 4.859, "bulk_modulus_gpa": 89.445, "shear_modulus_gpa": 29.846, "electronic_dielectric_constant": 3.959, "hse06_gap_between_levels_at_gamma_ev": 4.876, "failures": [], "structure_from_the_learned_potential": {"cubic_cell_side_angstrom": 11.431, "positions_angstrom": {"La": [[3.79, 10.835, 9.952], [3.088, 6.344, 8.595], [7.133, 0.383, 8.415], [1.173, 0.774, 1.066], [0.343, 9.281, 9.303], [4.388, 6.519, 4.098], [6.618, 9.245, 3.188], [6.807, 5.344, 1.228], [11.423, 1.279, 7.317], [8.651, 6.685, 4.417], [9.692, 2.953, 2.282], [5.673, 8.72, 6.986], [6.091, 1.388, 1.953], [7.761, 2.539, 5.306], [0.406, 7.688, 5.912], [8.589, 7.436, 9.333], [2.832, 4.508, 1.014], [1.883, 8.733, 1.21], [9.975, 10.918, 3.773], [4.151, 2.309, 6.871]], "O": [[8.294, 0.21, 10.528], [9.889, 3.006, 6.683], [4.935, 10.878, 3.239], [1.686, 10.788, 7.921], [2.44, 5.663, 3.085], [3.538, 3.756, 10.069], [7.664, 9.491, 8.064], [7.256, 6.79, 7.458], [1.633, 7.768, 7.867], [9.324, 9.205, 11.224], [4.617, 7.99, 9.213], [4.931, 8.752, 4.809], [2.847, 0.648, 5.783], [6.795, 4.946, 5.296], [7.467, 3.24, 1.792], [8.359, 1.212, 3.513], [4.125, 1.503, 0.181], [1.79, 7.341, 10.627], [3.666, 4.121, 5.002], [6.916, 8.103, 11.245], [0.577, 5.44, 0.533], [1.729, 10.442, 11.022], [5.966, 3.222, 10.897], [2.191, 11.123, 3.133], [2.525, 9.524, 5.642], [3.177, 8.451, 3.04], [5.351, 2.272, 4.089], [9.005, 11.374, 6.458], [8.961, 8.879, 2.484], [4.811, 4.352, 2.536], [10.621, 0.08, 9.25], [0.276, 4.285, 2.867], [6.079, 4.105, 8.103], [10.725, 6.912, 9.924], [0.288, 0.048, 5.286], [4.239, 10.647, 7.474], [2.791, 2.77, 3.04], [0.018, 1.312, 3.029], [6.503, 6.882, 3.046], [6.269, 1.565, 6.689], [8.344, 2.438, 9.292], [4.843, 1.569, 9.117], [9.978, 5.984, 6.333], [4.635, 6.27, 0.231], [1.546, 2.753, 11.403], [11.044, 7.701, 1.171], [11.078, 2.654, 9.4], [7.582, 8.894, 5.408], [4.093, 9.165, 0.318], [10.365, 1.552, 0.443], [4.651, 6.411, 6.633], [10.173, 8.68, 7.758], [6.054, 10.421, 10.102], [0.991, 5.257, 5.577], [2.033, 2.364, 8.211], [10.949, 6.827, 3.728], [11.079, 10.185, 1.645], [9.253, 5.545, 1.984], [7.056, 10.753, 1.363], [1.19, 5.102, 9.478], [10.119, 9.023, 5.18], [7.811, 5.255, 10.282], [9.4, 4.215, 4.409], [0.976, 2.728, 5.171]], "Si": [[0.585, 6.225, 10.542], [4.545, 2.521, 10.404], [10.028, 8.981, 1.264], [4.223, 3.328, 3.674], [2.772, 10.705, 6.722]], "Ti": [[3.531, 9.965, 3.958], [1.361, 1.066, 4.322], [9.808, 1.382, 10.198], [5.093, 7.9, 10.986], [8.952, 9.569, 6.591], [6.226, 5.487, 6.878], [1.637, 4.318, 4.153], [7.167, 3.778, 9.579], [10.968, 5.996, 2.167], [1.351, 3.224, 9.655], [7.503, 10.133, 11.207], [10.585, 4.392, 5.768]]}}, "structure_relaxed_by_dft": {"cubic_cell_side_angstrom": 11.387, "positions_angstrom": {"La": [[3.751, 10.734, 9.894], [3.093, 6.3, 8.771], [7.038, 0.436, 8.341], [1.19, 0.826, 1.01], [0.265, 9.273, 9.405], [4.346, 6.587, 4.126], [6.599, 9.329, 3.202], [6.834, 5.439, 1.22], [11.365, 1.266, 7.253], [8.499, 6.749, 4.483], [9.662, 2.981, 2.236], [5.674, 8.673, 7.05], [6.118, 1.438, 1.701], [7.655, 2.542, 5.208], [0.368, 7.612, 6.106], [8.57, 7.358, 9.287], [2.843, 4.644, 0.935], [1.918, 8.771, 1.366], [9.955, 10.92, 3.787], [3.958, 2.118, 6.631]], "O": [[8.234, 0.272, 10.469], [10.042, 2.943, 6.237], [4.912, 10.934, 3.166], [1.551, 10.691, 7.788], [2.297, 5.659, 3.082], [3.514, 3.767, 9.938], [7.659, 9.484, 8.114], [7.212, 6.73, 7.407], [1.581, 7.725, 8.138], [9.352, 9.177, 11.216], [4.564, 8.061, 9.227], [4.937, 8.908, 4.883], [3.028, 0.146, 5.5], [6.569, 5.066, 5.203], [7.503, 3.275, 1.57], [8.367, 1.265, 3.429], [4.045, 1.445, 0.047], [1.856, 7.043, 10.985], [3.772, 4.148, 4.879], [6.958, 8.071, 11.162], [0.36, 5.224, 0.698], [1.716, 10.385, 10.998], [5.927, 3.086, 10.742], [2.184, 10.984, 2.984], [2.383, 9.112, 5.678], [3.301, 8.461, 3.07], [5.433, 2.346, 3.82], [8.974, 0.012, 6.483], [8.94, 8.881, 2.543], [4.848, 4.558, 2.43], [10.568, 0.078, 9.214], [0.064, 4.226, 3.402], [6.091, 4.005, 8.001], [10.686, 6.919, 10.077], [0.343, 0.018, 5.258], [4.098, 10.403, 7.504], [2.901, 2.891, 2.784], [0.099, 1.362, 3.038], [6.416, 7.013, 3.024], [6.121, 1.45, 6.507], [8.327, 2.444, 9.123], [4.727, 1.52, 8.928], [9.875, 5.911, 6.308], [4.678, 6.231, 0.073], [1.548, 2.804, 11.319], [11.053, 7.685, 1.341], [11.01, 2.656, 9.294], [7.574, 8.943, 5.442], [4.121, 9.149, 0.397], [10.335, 1.596, 0.412], [4.544, 6.421, 6.704], [10.11, 8.595, 7.792], [6.025, 10.405, 10.073], [1.058, 5.127, 5.697], [2.024, 2.294, 8.145], [10.858, 6.773, 3.936], [11.043, 10.194, 1.679], [9.199, 5.675, 2.058], [7.079, 10.716, 1.324], [1.118, 5.072, 9.563], [10.131, 9.064, 5.251], [7.771, 5.236, 10.227], [9.007, 4.318, 4.31], [1.658, 2.486, 5.203]], "Si": [[0.516, 6.115, 10.714], [4.467, 2.474, 10.227], [10.016, 8.965, 1.323], [4.299, 3.428, 3.488], [2.674, 10.354, 6.67]], "Ti": [[3.604, 10.036, 4.01], [1.458, 0.924, 4.237], [9.761, 1.402, 10.124], [5.117, 7.922, 10.96], [8.938, 9.584, 6.619], [6.105, 5.457, 6.847], [1.734, 4.272, 4.26], [7.142, 3.754, 9.499], [10.91, 6.014, 2.338], [1.332, 3.208, 9.576], [7.516, 10.1, 11.117], [10.483, 4.474, 5.414]]}}, "run_times": ["melt and quench on the learned potential PET-MAD-S 1.6 (with VASP's single points, to correct its pressure), 6 runs (96 to 101 atoms): 5,152 to 5,828 s each on 4 vCPUs (Intel Xeon).", "r²SCAN+rVV10 relaxation in VASP, 6 runs (96 to 101 atoms): 396 to 1,682 s each on 16 vCPUs (AMD EPYC, Intel Xeon).", "r²SCAN response to a field in VASP, 4 runs (96 to 101 atoms): 1,817 to 3,098 s each on 16 vCPUs (AMD EPYC, Intel Xeon).", "r²SCAN+rVV10 force constants in VASP, 4 runs (96 to 101 atoms): 840 to 1,661 s each on 16 vCPUs (AMD EPYC).", "r²SCAN+rVV10 elastic constants in VASP, 6 runs (96 to 101 atoms): 1,824 to 3,241 s each on 16 vCPUs (AMD EPYC, Intel Xeon).", "HSE06 levels in VASP, 4 runs (96 to 101 atoms): 355 to 518 s each on 16 vCPUs (AMD EPYC, Intel Xeon).", "r²SCAN optical spectrum in VASP, 4 runs (96 to 101 atoms): 924 to 1,655 s each on 16 vCPUs (AMD EPYC, Intel Xeon)."]}